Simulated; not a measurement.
{"formula": "BaSr4Ca5", "space_group": "P4/mmm", "property": "Bader charges", "method": {"name": "r²SCAN, with Bader's analysis of the density", "program": "our DFT code", "known_error": "In our tests on over 100 crystals, our DFT code's and VASP's mean charges of an element differed by 0.01 e in the median, and by about 0.3 e at most, in perchlorates, where our DFT code's match a calculation with all the electrons."}, "notes": ["Sites are numbered by element in the order of the structure's list, and are given only where an element's atoms differ by 0.05 e or more.", "A Bader charge is not an oxidation state: in a salt it's usually smaller, and in an alloy it also counts how the atoms share the space.", "Our own script averages the atoms' charges, and gives any maximum of the density on a bond between two like atoms of a non-metal or metalloid to those atoms.", "Electrons between the atoms, as in an electride, count as an atom's unless the density has a maximum there.", "The remaining notes are on the crystal's structure and ground state.", "Another structure of this formula, one from Alexandria in space group P4/mmm too, with much the same sites, lies 11 meV per atom below the crystal."], "caution": "The crystal's structure or ground state is in some doubt; see the notes after the results.", "values": {"mean_charges_e": {"Ba": 0.62, "Sr": 0.86, "Ca": -0.81}, "charges_of_unlike_sites_e": {"Ca1": -0.84, "Ca2": -0.73, "Ca3": -0.87}, "mean_basin_volumes_Å3": {"Ba": 45.6, "Sr": 34.2, "Ca": 64.5}}, "structure": {"cell": {"a": 4.745, "c": 22.42}, "sites": [["Ba", "1a", 0, 0, 0], ["Sr", "2g", 0, 0, 0.2048], ["Sr", "2g", 0, 0, 0.4016], ["Ca", "1d", 0.5, 0.5, 0.5], ["Ca", "2h", 0.5, 0.5, 0.1077], ["Ca", "2h", 0.5, 0.5, 0.3032]], "relaxed_in": "r²SCAN", "starting_structure": "a calculated one from the Alexandria database"}, "ground_state": {"method": "r²SCAN", "program": "our DFT code", "energy_above_hull_meV_per_atom": 43, "magnetic_order": "none", "kind_of_order_is_decided_in_this_method": false}, "notes_on_the_results": {"notes": ["The remaining notes are on the crystal's structure and ground state.", "A rougher run with a net moment of 1 μB held in the primitive cell lay 20 meV per atom lower, so a state with moments probably lies lower."]}, "run_times": {"this_property": ["Our DFT code, r²SCAN single point with Bader charges (10 atoms, 256 k-points): 37 s on 4 vCPUs (Intel Xeon)."]}}